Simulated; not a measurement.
{"formula": "BaPt(BO3)2", "space_group": "R-3", "property": "band gap under pressure", "method": {"name": "r²SCAN, from cells of slightly less and more volume with the shape and atoms relaxed, at 0 K", "program": "dft", "known_error": "In our tests of r²SCAN on nine mostly stiff crystals without moments, the gap's dE/d ln V was on average 1.0 eV from the measured one and its dE/dP 7 meV per GPa, though a soft crystal's error per GPa can be many times that."}, "notes": ["The slopes leave out spin–orbit coupling, which can change them.", "The remaining notes are on the crystal's structure and ground state.", "In our tests on compounds of Rh, Ir, Pd, Pt or Au with oxygen or a halogen, the gap in r²SCAN was typically 30 to 50% narrower than HSE06's, which may itself be too wide."], "values": {"gap_slope_with_pressure_meV_per_GPa": 16.4, "gap_slope_with_log_volume_eV": -1.9, "least_direct_gap_slope_with_log_volume_eV": -2.33, "hydrostatic_bulk_modulus_GPa": 115}, "structure": {"cell": {"a": 4.919, "c": 17.923}, "sites": [["Ba", "3a", 0, 0, 0], ["Pt", "3b", 0, 0, 0.5], ["B", "6c", 0, 0, 0.2252], ["O", "18f", 0.0336, 0.4142, 0.898]], "relaxed_in": "r²SCAN", "starting_structure": "a calculated one, made by putting other elements into a structure from the Materials Project or the Crystallography Open Database and relaxing it with the learned potential PET-OMat"}, "ground_state": {"method": "r²SCAN", "program": "dft", "energy_above_hull_meV_per_atom": 26, "band_gap_eV": 2.61, "band_gap_with_spin_orbit_eV": 2.55, "magnetic_order": "none"}, "notes_on_the_results": {"notes": ["With 2% less and more volume (steps of 0.02 in ln V), and the shape and atoms relaxed, the pressure changes by +2.42 and −2.19 GPa, which is a bulk modulus of 115 GPa. Each 1% of volume changes a by 0.19% and c by 0.61%.", "The r²SCAN gap changes by +38 meV when squeezed and by −38 meV when stretched, so dE/d ln V is −1.90 eV and dE/dP is 16.4 meV per GPa.", "The least direct gap changes by +47 meV when squeezed and by −46 meV when stretched, so its dE/d ln V is −2.33 eV and its dE/dP is 20.2 meV per GPa."]}, "run_times": {"this_property": ["r²SCAN relaxation in a fixed cell, 5 runs (10 atoms, 320 k-points): from 6 s to 11 s (both of those: 2 steps) on 16 vCPUs (AMD EPYC), summing to 42 s.", "r²SCAN single point with band energies, 3 runs (10 atoms, 81 k-points, bands at 51 k-points): 8 to 9 s each on 4 vCPUs (AMD EPYC), summing to 26 s.", "Together these used 13 vCPU-minutes."]}}